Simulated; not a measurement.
{"formula": "Y2RhZn6", "space_group": "P-3m1", "property": "optical response and colour of a metal", "method": {"name": "r²SCAN", "program": "dft", "known_error": "In our tests on 21 metals, its reflectance near 633 nm missed the measured one by 4 percentage points in the median, but by 19 to 28 in copper, TiN and AuAl₂, and in an earlier test by 38 in VN."}, "notes": ["The spectrum is that of independent particles, without local fields or spin–orbit coupling. The free electrons' damping isn't calculated, but taken as 0.1 eV. The transitions between bands are smeared by 0.1 eV, and their lifetimes, which would smooth peaks and dips, are left out.", "A reflectance is a flat surface's at normal incidence, and the colour is that of its mirror reflection in daylight. They and ε are means over polarisations. The film is free-standing and has that mean ε, and the sunlight is AM1.5G. The sphere is far smaller than the wavelength, and a value for a range is a mean over photon energy.", "The lowest plasmon is taken as the first energy at which ε₁ rises through zero with an ε₂ under 2, or under 5 if that zero is sharp. The strongest peak of energy loss can lie far higher. Over 8 eV ε₁ often grazes zero, so the plasmon can be many eV wide, and another zero could have counted. Its energy hasn't been tested against measurement."], "values": {"unscreened_plasma_energy_of_free_electrons_eV": 4.0, "least_unscreened_plasma_energy_over_polarisations_eV": 3.88, "polarisation_of_plasmon_and_onset": "none, as they are those of the mean ε", "lowest_plasmon_eV": 13.3, "interband_onset_eV": null, "reflectance_percent": {"450 nm": 58, "550 nm": 56, "633 nm": 61, "650 nm": 62}, "permittivity_at_633_nm": {"ε1": -5.7, "ε2": 20}, "interband_ε2": {"0.5 eV": 70, "0.75 eV": 48, "1 eV": 41, "1.25 eV": 35, "1.5 eV": 29, "2 eV": 19, "3 eV": 12, "5 eV": 6.2}, "plasmonic_quality_−ε1/ε2_at_633_nm": 0.29, "colour_CIELAB": {"L*": 81, "a*": 2, "b*": 1, "C*": 2}, "sunlight_absorbed_by_an_opaque_piece_percent": 37, "daylight_through_a_10_nm_film_percent": 24, "width_of_hyperbolic_range_eV": 0.0, "absorption_of_a_small_sphere_in_water_um2_per_um3": {"400 to 700 nm": 17, "700 to 1350 nm": 4.5}, "mean_interband_ε2_from_800_to_2500_nm": 42}, "structure": {"cell": {"a": 5.599, "c": 5.761}, "sites": [["Y", "2d", "1/3", "2/3", 0.1473], ["Rh", "1a", 0, 0, 0], ["Zn", "6i", 0.176, 0.824, 0.6673]], "relaxed_in": "r²SCAN", "starting_structure": "a calculated one from the Alexandria database"}, "ground_state": {"method": "r²SCAN", "program": "dft", "energy_above_hull_meV_per_atom": 57, "magnetic_order": "none"}, "notes_on_the_results": {"notes": ["The free electrons' plasma energy is 4.00 eV (3.9 across c and 4.2 along c). With the transitions between bands, the lowest plasmon lies at 13.30 eV, where the mean ε₁ rises through zero and ε₂, with the free electrons' part, is 0.77.", "The mean ε₂ of the transitions between bands is already over 1 at 0.3 eV, the lowest energy that is looked at, so no onset is given. A clear window, in which it stays under 1 just above the plasmon, is looked for only where the plasmon lies under 5 eV.", "At 633 nm, by axis, ε is −2.3 + 22i across c and −12 + 15i along c. Depending on the polarisation, it reflects 57% across c and 69% along c, a contrast of 12 points.", "The absorption of a small sphere of it in water has no strong, clear peak between 0.5 and 5 eV, but rises to 84 μm² per μm³ by 5 eV. The sphere's plasmon needs ε₁ near −3.5 and a small ε₂."]}, "run_times": {"this_property": ["r²SCAN single point with independent-particle optics (9 atoms, 486 k-points, 120 bands, k·p interpolation between the k-points): 78 s on 4 vCPUs (AMD EPYC)."]}}